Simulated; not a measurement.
{"property": "adsorption energy", "adsorbate": "NH3", "adsorbate_name": "ammonia", "adsorbate_formula": "H3N", "surface": "bare Re(0001)", "series": ["Adsorption of the hydrides of C, N, O and F on bare Re(0001), changing the element", "Adsorption of NHx on bare Re(0001), changing the number of H", "Adsorption of NH3 on the close-packed faces of bare metals, changing the metal"], "definition": "The energy of the slab with one adsorbate, less those of the relaxed clean slab and the free adsorbate, so that a negative one means binding. It has no zero-point, thermal or spin–orbit term.", "method": "Plane-wave PAW DFT, with a dipole correction and Gaussian smearing of 0.2 eV, extrapolated to none. r²SCAN+rVV10 relaxed the slabs at a cutoff of 570 eV with a shifted 2×2 mesh, and their energies are single points with a Γ-centred 3×3 mesh. rev-vdW-DF2, vdW-DF2 and RPBE each relaxed the lowest structure and its references again, with no search of its own (so a looser form may be lower in it) and with the slab scaled to its own lattice, at 510 eV (570 for vdW-DF2). The free adsorbate is in a box, at Γ with 0.01 eV of smearing. The DFT code's cutoffs are the middle of a smooth edge, and its single points have its search for lower electronic states. The slab's runs have no spin.", "slab": "The slab was cut from the bulk crystal, with 4 atomic layers. The lowest 2 are held at the bulk's places. Its cell has 64 Re, and one adsorbate on one side, which is 0.95 per nm².", "search": "The learned potential PET-MAD with D3 and another learned potential proposed poses from 208 starts and 48 further moves. DFT took a few steps in 4 trials, and went on to relax 2. The search was for the whole molecule, and didn't look for its reactions, whose products may lie much lower. Starts were put in contact, so a barrier may lie between the gas and a structure here.", "known_errors": "Against 16 measured energies of NH₃ and small organic molecules on Cu, Ag, Au and Pt, r²SCAN+rVV10 failed our check. It missed them by 0.22 eV on average (31% of their mean), always binding too strongly, and changes between like cases by 0.22 eV (42%). The other methods' errors in the energies were 11% in rev-vdW-DF2, 34% in vdW-DF2 and 55% in RPBE (4 cases). Against the RPA on its own structures, on Cu, Ru, Mo and TiN, r²SCAN+rVV10 bound molecules more strongly by 0.42 eV on average (44%, in 38 cases), and atoms and radicals by 0.45 eV (12%, in 17). rev-vdW-DF2 did so by 21% and 13%. In 70 random cases, two searches that were at least as thorough as this one differed by over 0.05 eV in five (by up to 1.2 eV, or about 50%), and in a sixth only one of them found a minimum with the molecule whole. So a lower structure is missed in a few per cent or more. In 25 cases, 1.3 to 2 times the area moved the energy by 0.02 eV on average (1%), and 0.19 at most. On ten metallic faces two more held layers moved CO's and O's energies by 0.06 eV on average (2%), and by 0.13 at most.", "adsorption_energy_eV": {"r²SCAN+rVV10": -1.23, "rev-vdW-DF2": -1.11, "vdW-DF2": -0.82, "RPBE": -0.64}, "agreement": "The 4 functionals agree on the sign. They span 0.59 eV, or 48% of r²SCAN+rVV10's value.", "log10_of_the_desorption_rate_per_s": {"about": "Only an estimate, which takes the binding energy for the barrier. Its prefactor of 1e15 per second is assumed, and could be off by two or three powers of ten. Each 0.1 eV of error in the energy is about another, and r²SCAN+rVV10 mostly binds too strongly, so the true rate is probably higher, and may lie outside the range. A reaction may come first.", "150 °C": {"r²SCAN+rVV10": 0, "range_over_the_functionals": [0, 7]}, "300 °C": {"r²SCAN+rVV10": 4, "range_over_the_functionals": [4, 9]}}, "in_r²SCAN+rVV10": {"geometry": {"about": "A bond here is a distance within 0.4 Å of the sum of two covalent radii, or 0.3 Å with H.", "binding": "Its N is bonded to 1 Re of the surface.", "bonds_to_the_surface": {"adsorbate N (which had bonds to 3 H) to surface Re": {"ang": [2.27], "bond_index_ICOBI": [0.34]}}, "height_of_its_lowest_N_over_the_outermost_Re_ang": 2.36, "its_most_changed_bonds_free_and_adsorbed_ang": {"N–H": [[1.013, 1.016], [1.013, 1.016], [1.013, 1.016]]}, "angles_free_and_adsorbed_deg": {"at its bonded N": [[106.4, 106.5, 106.5], [108.2, 108.2, 108.2]]}, "largest_move_in_the_slab_but_for_H_ang": {"Re": 0.1}, "shortest_distance_to_its_periodic_images_ang": 9.36}, "parts_of_the_energy_eV": {"straining_the_slab": 0.08, "straining_the_adsorbate": 0.01, "joining_the_two_in_those_shapes": -1.32}, "rVV10's_term_within_the_whole_eV": -0.2, "bader_charges_e": {"net_on_the_adsorbate's_atoms": 0.1, "at_its_closest_bonds_before_and_after": {"adsorbate N (which had bonds to 3 H)": [-1.05, -1.11], "surface Re": [-0.08, 0.14]}}, "dipole_of_the_free_adsorbate_debye": 1.5, "work_function_clean_and_covered_eV": [5.11, 4.28], "d_band_centre_of_the_clean_site_from_the_fermi_level_eV": {"Re": -0.39}, "vibrations": {"about": "Harmonic and unscaled. The slab is fixed. Modes against the surface are rough, and those under 100 cm⁻¹ aren't listed.", "free_per_cm": [3594, 3594, 3467, 1668, 1667, 1039], "adsorbed_per_cm": [3537, 3535, 3410, 1631, 1630, 1198, 596, 595, 343, 121, 118, 109], "change_of_zero_point_energy_on_adsorption_eV": 0.11}, "structure": {"about": "In Å, from the slab's nearest atom, with z along the outward normal.", "cell_ang": [[11.006, 0.0, 0.0], [-5.503, 9.532, 0.0], [0.0, 0.0, 24.0]], "adsorbate": ["N 0.00 0.00 2.26", "H 0.02 0.95 2.63", "H -0.82 -0.47 2.63", "H 0.82 -0.49 2.62"], "nearest_atoms_of_the_slab": ["Re 0.00 0.00 0.00", "Re 1.39 -2.40 -0.11", "Re 1.39 2.39 -0.11", "Re -2.76 0.00 -0.11", "Re 2.77 0.00 -0.11", "Re -1.38 -2.40 -0.11", "Re -1.38 2.39 -0.11", "Re 4.13 -2.38 -0.10", "Re -4.12 -2.38 -0.10", "Re 0.00 4.76 -0.10"]}}, "as_the_other_functionals_relaxed_it": {"rev-vdW-DF2": {"lattice_longer_by_percent": 0.5, "bond_from_its_N_to_Re_ang": 2.27}, "vdW-DF2": {"lattice_longer_by_percent": 3.0, "bond_from_its_N_to_Re_ang": 2.37}, "RPBE": {"lattice_longer_by_percent": 1.2, "bond_from_its_N_to_Re_ang": 2.32}}, "orbital_levels_from_the_vacuum_eV": {"about": "An empty level within 1.2 eV of the vacuum is left out.", "r²SCAN+rVV10": {"free_adsorbate": {"highest_filled": -6.49}}}, "runs_below": "They are those on the slab with its adsorbate, and any that ran out of memory. The references' had like inputs, and are left out with their warnings. The first steps were stopped after six on purpose, which the DFT code can call a failure.", "run_times": ["relaxations with a learned potential, and not DFT (68 atoms): 13 s on one shared H100.", "search for poses with the learned potential PET-MAD-S 1.6.0 and D3 (68 atoms): 554 s on 16 vCPUs (Intel Xeon).", "r²SCAN+rVV10 first steps from several poses in the DFT code (68 atoms): 476 s on 8 vCPUs (AMD EPYC).", "r²SCAN+rVV10 relaxation (68 atoms): 99 s on 8 vCPUs (AMD EPYC).", "r²SCAN+rVV10 forces at displaced structures, for vibrations, in the DFT code (68 atoms): 1,227 s on 8 vCPUs (AMD EPYC).", "r²SCAN+rVV10 single point (68 atoms): 589 s on 8 vCPUs (AMD EPYC).", "rev-vdW-DF2 relaxation (68 atoms): 277 s on 8 vCPUs (Intel Xeon).", "rev-vdW-DF2 single point (68 atoms): 130 s on 8 vCPUs (AMD EPYC).", "vdW-DF2 relaxation (68 atoms): 87 s on 8 vCPUs (AMD EPYC).", "vdW-DF2 single point (68 atoms): 67 s on 8 vCPUs (AMD EPYC).", "RPBE relaxation (68 atoms): 115 s on 8 vCPUs (Intel Xeon).", "RPBE single point (68 atoms): 84 s on 8 vCPUs (AMD EPYC)."]}